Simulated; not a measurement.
{"formula": "LaAgSn2Se4", "space_group": "P2/m", "property": "effective masses", "method": {"name": "r²SCAN+rVV10 without spin–orbit coupling or phonons, as the bare bands' conductivity masses, averaged over each edge's carriers at 300 K", "program": "The DFT code and BoltzTraP2 26.3.1", "known_error": "In our tests against HSE06 with spin–orbit coupling, r²SCAN's mean masses were 8% off for the electrons of 12 semiconductors and 13% off for the holes of nine, which were mostly too light."}, "notes": ["A carrier's mass is the harmonic mean over directions.", "The distance to the next band is the least at one k-point, among the states within 0.1 eV of the edge.", "Spin–orbit coupling on its heavy atoms can change the masses markedly.", "Coordinates of k are in the reciprocal axes of the conventional cell.", "The remaining notes are on the crystal's structure and ground state.", "r²SCAN+rVV10 puts Cu's and Ag's filled d levels too high, so such a compound's gap is typically 0.6 to 1.1 eV too narrow, and can close."], "values": {"electron_mass_mₑ": 0.37, "electron_masses_by_direction_mₑ": {"along b": 0.21, "at 16° from the normal to the bc plane": 0.39, "at 16° from c": 1.4}, "electron_density_of_states_mass_mₑ": 0.41, "effective_density_of_conduction_states_at_300_K_per_cm3": 6.7e+18, "conduction_bottom_at": "zone-boundary point k = (0, 0, 0.5)", "distance_to_the_next_conduction_band_eV": 0.28, "hole_mass_mₑ": 0.36, "hole_masses_by_direction_mₑ": {"along b": 0.28, "at 16° from the normal to the ab plane": 0.3, "at 16° from a": 0.68}, "hole_density_of_states_mass_mₑ": 1.3, "effective_density_of_valence_states_at_300_K_per_cm3": 3.7e+19, "valence_top_at": "zone-boundary point k = (0, 0.5, 0)", "distance_to_the_next_valence_band_eV": 0.79}, "structure": {"cell": {"a": 7.057, "b": 4.257, "c": 7.547, "beta": 109.54}, "sites": [["Ag", "1a", 0, 0, 0], ["La", "1e", 0.5, 0.5, 0], ["Sn", "1f", 0, 0.5, 0.5], ["Sn", "1g", 0.5, 0, 0.5], ["Se", "2m", 0.2489, 0, 0.7517], ["Se", "2n", 0.2433, 0.5, 0.243]], "relaxed_in": "r²SCAN+rVV10", "starting_structure": "a calculated one from the Alexandria database"}, "ground_state": {"method": "r²SCAN+rVV10", "program": "dft", "energy_above_hull_meV_per_atom": 121, "magnetic_order": "none"}, "run_times": {"this_property": ["r²SCAN+rVV10 single point with band energies, 5 runs (8 atoms, 96 k-points): from 8 s (bands at 72 k-points) to 15 s (bands at 282 k-points) on 16 vCPUs (AMD EPYC), summing to 62 s.", "BoltzTraP2, band interpolation and Boltzmann transport (8 atoms, 3 bands, 573 irreducible k-points): 5 s on 4 vCPUs (AMD EPYC).", "Together these used 17 vCPU-minutes."]}}